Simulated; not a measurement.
{"formula": "Mn2F7", "space_group": "C2/m", "property": "band gap", "method": {"name": "HSE06, without phonons or spin–orbit coupling", "program": "dft", "known_error": "In our tests on 44 magnetic insulators of 3d metals, HSE06 missed the measured gap, mostly an edge of absorption, by 0.7 eV on average, and was usually too wide."}, "notes": ["HSE06 can hold up moments and open a false gap in a compound that is really a metal, as many with one d electron or a mixed valence are.", "Coordinates of k are in the reciprocal axes of the conventional cell.", "The remaining notes are on the crystal's structure and ground state.", "r²SCAN+U can choose the wrong magnetic order, or give one to a crystal that really has none.", "With a U, an order of the d orbitals can distort a crystal far more than it really does."], "caution": "The crystal's structure or ground state is in some doubt; see the notes after the results.", "structure": {"cell": {"a": 9.469, "b": 10.442, "c": 6.3, "beta": 129.83}, "sites": [["Mn", "2a", 0, 0, 0], ["Mn", "2d", 0, 0.5, 0.5], ["Mn", "4e", 0.25, 0.25, 0], ["F", "4i", 0.2648, 0, 0.3697], ["F", "8j", 0.0676, 0.1243, 0.8645], ["F", "8j", 0.0705, 0.371, 0.786], ["F", "8j", 0.2496, 0.2177, 0.7275]], "relaxed_in": "r²SCAN+U (U = 1.7 eV on Mn)", "starting_structure": "a guess, made by putting other elements into another crystal's structure, and relaxing or resizing it with learned potentials"}, "values": {"band_gap_eV": 2.11, "gap_type": "direct", "valence_top_at": "zone-boundary point k = (0, 0, 0.5)", "conduction_bottom_at": "zone-boundary point k = (0, 0, 0.5)", "least_direct_gap_eV": 2.11, "sizes_of_the_largest_moments_within_atomic_spheres_μB": {"Mn": 3.32}}, "ground_state": {"method": "r²SCAN+U", "program": "dft", "energy_above_hull_meV_per_atom": 30, "band_gap_eV": 0.57, "magnetic_order": "ferromagnetic"}, "notes_on_the_results": {"notes": ["Both edges belong to the majority spin.", "The remaining notes are on the crystal's structure and ground state.", "The crystal's relaxation began in space group Imma with 18 atoms in the primitive cell, and didn't keep that symmetry.", "Another structure of this formula, one from the Materials Project in space group P2_1, lies 9 meV per atom below the crystal."]}, "run_times": {"this_property": ["HSE06 single point with band energies (18 atoms, 36 k-points, bands at 7 k-points, spin-polarised): 65 s on 16 vCPUs (Intel Xeon)."]}}